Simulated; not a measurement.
{"material": "amorphous SiO₂/largely crystalline HfO₂ with an oxide layer of 75% Ac and 25% Ga", "family": "dipole layers between amorphous silica and largely crystalline hafnia", "design": {"dopant": "Ac", "codopant": "Ga", "share": 25}, "added_cations_1e14_per_cm2": {"Ac": 5.44, "Ga": 1.81}, "method": "Learned potentials made this structure. NEP89 quenched the two films, and PET-MAD relaxed them, and then, with every mass set to 25 u, melted the middle of the stack at 5000 K, held it at 3200 K for 4.5 ps, cooled it to 1400 K in 9 ps and then to 100 K, and relaxed it. r²SCAN at 500 eV (PAW, Γ point, dipole correction) then relaxed it for up to 12 steps, towards 0.12 eV/Å. Atoms tagged 0 stayed where the potentials put them, and those tagged 2 moved as one body. The undoped stacks' and crystalline oxides' values were calculated beforehand in the DFT code, with the same PAW files. A threshold shift is the vacuum step of a blank, which is the same stack with a layer of HfO₂, less this stack's.", "check_against_measurements": "This method missed its check: for six elements, differences between mean shifts were 0.32 V off, where 0.25 was allowed and predicting no change gives 0.44. That supports a large change's direction, and not its size. The other quantities are unchecked. No measured shift was compared for Ac. No measured shift was compared for Ga.", "limits": "There is no silicon channel, gate metal or fixed charge, and the layer was put at the interface by hand. The potentials have no explicit long-range electrostatics. PET-MAD's energies favour large dipoles more than r²SCAN's do, so it probably exaggerates differences between layers. The slab's free faces can set its gap. The melt's height is fixed by an assumed volume for each oxide, which the added thickness mostly repeats.", "note": "This is one small glass. Its step scatters from glass to glass by 0.6 to 1.2 V, depending on the layer, so only the mean of many is a prediction. A state's shares are as the DFT code divides it among the atoms, and another division would give other shares.", "zero_of_the_shifts": "The blank only adds HfO₂ to HfO₂, which should shift nothing, yet its vacuum step lies 0.26 ± 0.05 V from that of the stack with no layer, for an unknown cause. So the zero of these shifts is unsure by about that much, and those from the blank were mostly more negative than the measured ones.", "threshold_shift_of_all_cells_V": {"mean": -0.491, "standard_error": 0.072, "cells": 126, "mean_from_the_stack_with_no_layer": -0.238}, "r2SCAN": {"vacuum_step_hafnia_less_silica_eV": -0.345, "slab_gap_eV": 4.511, "highest_filled_state_shares": {"Si": 0.0, "O": 0.95, "Hf": 0.05, "Ga": 0.0, "Ac": 0.0}, "lowest_empty_state_shares": {"Si": 0.05, "O": 0.54, "Hf": 0.35, "Ga": 0.02, "Ac": 0.04}, "threshold_shift_V": -1.349, "largest_force_left_eV_per_angstrom": 0.079, "dopants": {"Ac": {"effective_coordination_number": 5.95, "oxygen_bond_angstrom": 2.546, "share_of_its_oxygens_on_Si": 0.65, "share_of_its_oxygens_on_Hf": 0.42}, "Ga": {"effective_coordination_number": 3.96, "oxygen_bond_angstrom": 1.834, "share_of_its_oxygens_on_Si": 0.43, "share_of_its_oxygens_on_Hf": 0.43}}, "Si_O_Si_bridges": 40, "oxygens_on_one_Si": 16, "O_O_bonds": 0}, "structure_from_the_learned_potentials": {"cell_angstrom": [10.5, 10.5, 30.0], "elements": "Si O O O O O Si O O O O O Si Si O Si O O O Si O O O Si O Si Si Si O O Si Si O Si Si Si O O O Si Si O Si O O Si O O O O O Si O Si O O O O Si O Si O Si O O O O O O O O O O O O O O O Hf Hf O O O O O Hf Hf Hf Hf O O O O O O O Hf O Hf Hf O Hf O Hf Hf O O O O O Hf O O O O O O Hf O O O Hf O O Hf Hf O Hf O O Hf O Hf Hf O Hf O O O O O O Hf Hf O O O O O O O O Ga Ac Ac O Ga Ac O O Ac Ac Ac O", "tags": "11011111001111111000010010000111011000100000100000101010101000101110011111122212122121211121221121222221222111211212211212111112221221221112221111111111111111111111", "positions_angstrom": [[10.376, 1.92, 12.14], [0.98, 7.832, 12.499], [5.498, 1.942, 8.042], [6.55, 9.838, 13.626], [1.316, 2.439, 12.658], [3.762, 7.842, 10.153], [2.618, 6.825, 9.702], [2.348, 8.19, 16.372], [8.62, 5.064, 6.943], [3.021, 6.167, 8.249], [3.744, 1.398, 12.765], [7.841, 5.258, 11.923], [5.071, 8.523, 10.833], [5.845, 2.421, 17.294], [2.274, 5.936, 11.001], [8.302, 4.219, 13.085], [6.605, 7.394, 14.623], [2.45, 4.68, 6.04], [6.457, 4.384, 8.272], [3.416, 8.642, 6.504], [3.221, 0.674, 7.682], [8.384, 5.827, 9.416], [1.993, 8.897, 7.3], [6.089, 3.212, 7.22], [8.867, 4.946, 14.403], [8.752, 9.887, 7.565], [2.376, 6.126, 6.734], [6.188, 8.374, 8.055], [5.011, 3.895, 6.217], [3.662, 1.592, 10.13], [1.101, 6.258, 12.127], [3.492, 0.55, 11.388], [9.232, 0.253, 6.265], [8.758, 6.2, 10.959], [2.49, 4.921, 14.643], [0.744, 7.982, 7.826], [3.233, 3.182, 8.035], [9.786, 8.64, 7.737], [1.164, 7.64, 9.377], [7.53, 5.58, 8.059], [8.826, 3.444, 6.844], [0.48, 1.343, 7.883], [0.002, 1.269, 6.323], [3.533, 9.895, 5.473], [10.274, 5.69, 11.391], [3.462, 3.5, 6.436], [7.404, 2.807, 6.373], [4.726, 8.61, 7.437], [8.807, 0.345, 8.884], [3.287, 2.171, 5.529], [1.68, 4.655, 15.994], [3.953, 1.818, 8.584], [2.104, 10.274, 11.539], [2.821, 0.724, 6.076], [3.747, 5.922, 14.868], [9.991, 2.781, 5.916], [4.751, 10.05, 11.206], [9.069, 2.975, 8.386], [5.761, 8.468, 13.688], [6.768, 6.92, 7.637], [9.789, 1.638, 8.943], [0.836, 6.633, 6.896], [2.602, 2.159, 13.651], [7.237, 9.408, 7.391], [5.533, 7.791, 12.197], [10.327, 1.737, 10.466], [1.424, 5.531, 13.55], [3.229, 7.18, 5.823], [1.272, 0.677, 5.562], [8.698, 7.774, 11.162], [5.891, 5.678, 19.886], [6.193, 8.513, 9.66], [0.918, 3.947, 18.576], [8.866, 5.278, 20.737], [9.057, 1.864, 20.874], [10.065, 5.39, 24.477], [2.008, 5.396, 24.517], [7.576, 3.648, 22.709], [9.577, 9.976, 16.782], [0.86, 0.14, 24.097], [7.231, 1.534, 17.301], [10.102, 3.64, 22.52], [2.009, 8.889, 24.517], [0.652, 6.865, 18.476], [4.81, 5.402, 24.458], [10.425, 0.171, 20.473], [3.44, 8.895, 22.982], [10.32, 3.619, 20.285], [2.156, 5.435, 19.16], [3.665, 8.952, 20.939], [4.811, 1.901, 24.46], [0.865, 5.427, 20.69], [10.102, 7.142, 22.521], [4.851, 7.147, 22.5], [0.84, 8.917, 20.044], [6.685, 3.292, 20.079], [8.693, 5.398, 23.005], [3.248, 7.171, 18.894], [8.692, 1.898, 23.004], [0.86, 7.142, 24.099], [7.578, 7.15, 22.709], [6.101, 0.15, 24.092], [4.81, 8.899, 24.456], [2.044, 8.77, 18.355], [0.862, 3.641, 24.099], [2.322, 0.142, 22.699], [4.85, 3.645, 22.504], [0.942, 10.289, 17.431], [6.308, 3.98, 17.566], [3.539, 5.356, 20.849], [6.102, 3.649, 24.092], [5.311, 2.399, 15.782], [3.292, 10.287, 18.69], [7.25, 5.4, 24.521], [3.84, 1.897, 20.84], [2.324, 3.645, 22.702], [10.065, 8.898, 24.476], [7.626, 9.063, 19.324], [8.91, 3.554, 18.769], [2.012, 1.891, 24.516], [6.945, 3.455, 13.57], [6.102, 7.149, 24.089], [4.904, 1.88, 18.5], [9.1, 0.106, 18.852], [4.626, 7.175, 20.378], [7.555, 5.146, 18.966], [7.716, 9.048, 17.224], [3.441, 1.894, 22.985], [7.252, 1.901, 24.527], [7.574, 0.151, 22.71], [4.738, 3.66, 20.228], [7.25, 8.901, 24.522], [3.44, 5.397, 22.984], [4.624, 0.112, 20.197], [2.322, 7.145, 22.697], [8.692, 8.9, 23.003], [8.914, 8.925, 20.902], [3.526, 4.036, 18.645], [0.966, 1.761, 19.983], [4.849, 0.148, 22.503], [10.07, 1.892, 24.473], [10.1, 0.138, 22.518], [10.083, 7.07, 20.327], [7.785, 1.861, 19.272], [5.263, 7.079, 16.948], [2.196, 1.296, 14.949], [3.222, 3.603, 14.047], [7.836, 5.987, 16.933], [9.407, 0.819, 15.489], [5.755, 8.572, 19.527], [8.391, 7.147, 19.157], [10.146, 8.454, 15.624], [3.936, 7.522, 15.828], [6.019, 4.879, 15.3], [1.596, 9.499, 14.365], [9.234, 2.989, 12.53], [6.941, 7.579, 16.481], [10.354, 9.356, 10.947], [4.267, 8.681, 14.394], [10.016, 0.452, 12.711], [7.324, 1.256, 14.512], [2.279, 2.057, 17.724], [10.174, 6.057, 16.111], [6.66, 0.332, 20.005]]}, "structure_after_r2SCAN": {"cell_angstrom": [10.5, 10.5, 30.0], "elements": "Si O O O O O Si O O O O O Si Si O Si O O O Si O O O Si O Si Si Si O O Si Si O Si Si Si O O O Si Si O Si O O Si O O O O O Si O Si O O O O Si O Si O Si O O O O O O O O O O O O O O O Hf Hf O O O O O Hf Hf Hf Hf O O O O O O O Hf O Hf Hf O Hf O Hf Hf O O O O O Hf O O O O O O Hf O O O Hf O O Hf Hf O Hf O O Hf O Hf Hf O Hf O O O O O O Hf Hf O O O O O O O O Ga Ac Ac O Ga Ac O O Ac Ac Ac O", "tags": "11011111001111111000010010000111011000100000100000101010101000101110011111122212122121211121221121222221222111211212211212111112221221221112221111111111111111111111", "positions_angstrom": [[10.312, 1.867, 12.13], [0.931, 7.787, 12.41], [5.498, 1.942, 8.042], [6.559, 9.688, 13.416], [1.224, 2.484, 12.595], [3.712, 7.847, 10.079], [2.581, 6.808, 9.698], [2.164, 8.122, 16.212], [8.62, 5.064, 6.943], [3.021, 6.167, 8.249], [3.598, 1.314, 12.737], [7.753, 5.096, 11.747], [5.002, 8.509, 10.794], [5.541, 2.382, 17.096], [2.244, 5.89, 10.974], [8.078, 4.049, 12.94], [6.483, 7.271, 14.495], [2.45, 4.68, 6.04], [6.457, 4.384, 8.272], [3.416, 8.642, 6.504], [3.221, 0.674, 7.682], [8.413, 5.858, 9.365], [1.993, 8.897, 7.3], [6.089, 3.212, 7.22], [8.553, 4.78, 14.286], [8.752, 9.887, 7.565], [2.376, 6.126, 6.734], [6.188, 8.374, 8.055], [5.011, 3.895, 6.217], [3.672, 1.616, 10.126], [1.029, 6.216, 12.059], [3.396, 0.517, 11.322], [9.232, 0.253, 6.265], [8.7, 6.132, 10.943], [2.369, 4.905, 14.542], [0.744, 7.982, 7.826], [3.233, 3.182, 8.035], [9.786, 8.64, 7.737], [1.132, 7.62, 9.367], [7.53, 5.58, 8.059], [8.826, 3.444, 6.844], [0.48, 1.343, 7.883], [0.002, 1.269, 6.323], [3.533, 9.895, 5.473], [10.223, 5.628, 11.314], [3.462, 3.5, 6.436], [7.404, 2.807, 6.373], [4.726, 8.61, 7.437], [8.807, 0.345, 8.884], [3.287, 2.171, 5.529], [1.597, 4.596, 15.901], [3.953, 1.818, 8.584], [1.999, 10.265, 11.322], [2.821, 0.724, 6.076], [3.576, 5.965, 14.688], [9.991, 2.781, 5.916], [4.671, 10.029, 11.169], [9.069, 2.975, 8.386], [5.678, 8.384, 13.59], [6.768, 6.92, 7.637], [9.789, 1.638, 8.943], [0.836, 6.633, 6.896], [2.501, 2.169, 13.585], [7.237, 9.408, 7.391], [5.386, 7.687, 12.12], [10.295, 1.717, 10.456], [1.239, 5.459, 13.486], [3.229, 7.18, 5.823], [1.272, 0.677, 5.562], [8.586, 7.682, 11.24], [5.585, 5.594, 19.694], [6.162, 8.529, 9.652], [0.611, 3.886, 18.361], [8.565, 5.213, 20.527], [8.747, 1.792, 20.664], [9.76, 5.317, 24.248], [1.702, 5.323, 24.287], [7.271, 3.575, 22.479], [9.318, 9.879, 16.601], [0.554, 0.068, 23.868], [6.922, 1.485, 17.098], [9.797, 3.567, 22.29], [1.704, 8.817, 24.287], [0.356, 6.811, 18.262], [4.504, 5.329, 24.229], [10.123, 0.112, 20.252], [3.135, 8.822, 22.752], [10.027, 3.553, 20.059], [1.855, 5.362, 18.927], [3.339, 8.877, 20.711], [4.506, 1.828, 24.23], [0.562, 5.369, 20.47], [9.796, 7.069, 22.291], [4.545, 7.074, 22.27], [0.538, 8.852, 19.844], [6.394, 3.22, 19.888], [8.388, 5.325, 22.775], [2.968, 7.088, 18.673], [8.387, 1.825, 22.775], [0.555, 7.07, 23.869], [7.273, 7.077, 22.479], [5.796, 0.077, 23.862], [4.504, 8.826, 24.226], [1.784, 8.709, 18.174], [0.556, 3.569, 23.87], [2.017, 0.069, 22.469], [4.544, 3.572, 22.274], [0.694, 10.191, 17.225], [6.013, 3.93, 17.38], [3.22, 5.284, 20.632], [5.797, 3.576, 23.862], [4.997, 2.357, 15.595], [3.055, 10.206, 18.451], [6.944, 5.327, 24.292], [3.539, 1.824, 20.623], [2.019, 3.572, 22.472], [9.76, 8.825, 24.247], [7.324, 9.018, 19.11], [8.609, 3.49, 18.562], [1.706, 1.818, 24.287], [6.68, 3.316, 13.303], [5.797, 7.077, 23.859], [4.617, 1.838, 18.311], [8.813, 0.052, 18.637], [4.328, 7.095, 20.146], [7.258, 5.076, 18.761], [7.431, 9.008, 17.026], [3.136, 1.822, 22.755], [6.947, 1.828, 24.297], [7.269, 0.078, 22.48], [4.449, 3.596, 20.008], [6.944, 8.828, 24.293], [3.135, 5.324, 22.755], [4.339, 0.037, 19.98], [2.016, 7.072, 22.468], [8.387, 8.828, 22.773], [8.612, 8.876, 20.687], [3.247, 3.991, 18.438], [0.655, 1.707, 19.802], [4.544, 0.075, 22.274], [9.764, 1.819, 24.243], [9.795, 0.065, 22.288], [9.786, 7.015, 20.093], [7.488, 1.806, 19.057], [5.088, 6.985, 16.824], [2.034, 1.352, 14.889], [3.142, 3.625, 13.903], [7.637, 5.878, 16.773], [9.169, 0.756, 15.364], [5.467, 8.52, 19.375], [8.075, 7.097, 18.97], [9.921, 8.368, 15.459], [3.79, 7.517, 15.714], [5.803, 4.805, 15.057], [1.382, 9.517, 14.307], [9.082, 2.839, 12.487], [6.766, 7.463, 16.343], [10.206, 9.306, 10.919], [4.229, 8.699, 14.336], [10.061, 0.385, 12.7], [7.014, 1.174, 14.419], [2.035, 2.002, 17.503], [9.978, 5.938, 15.908], [6.363, 0.28, 19.784]]}, "run_times": ["melt and quench of 2 cells with the learned potential PET-MAD, 64 runs (164 atoms): 3,773 to 7,438 s each on 4 vCPUs (AMD EPYC).", "r²SCAN relaxation, 128 runs (164 atoms): 340 to 8,489 s each on 16 vCPUs (AMD EPYC, Intel Xeon).", "HSE06 single point, 4 runs (164 atoms): 819 to 1,460 s each on 16 vCPUs (AMD EPYC)."]}